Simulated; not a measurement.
{"material": "amorphous SiO₂/largely crystalline HfO₂ with an oxide layer of 50% Ge and 50% Mo", "family": "dipole layers between amorphous silica and largely crystalline hafnia", "design": {"dopant": "Mo", "codopant": "Ge", "share": 50}, "added_cations_1e14_per_cm2": {"Ge": 3.63, "Mo": 3.63}, "method": "Learned potentials made this structure. NEP89 quenched the two films, and PET-MAD relaxed them, and then, with every mass set to 25 u, melted the middle of the stack at 5000 K, held it at 3200 K for 4.5 ps, cooled it to 1400 K in 9 ps and then to 100 K, and relaxed it. r²SCAN at 500 eV (PAW, Γ point, dipole correction) then relaxed it for up to 12 steps, towards 0.12 eV/Å. Atoms tagged 0 stayed where the potentials put them, and those tagged 2 moved as one body. The undoped stacks' and crystalline oxides' values were calculated beforehand in the DFT code, with the same PAW files. A threshold shift is the vacuum step of a blank, which is the same stack with a layer of HfO₂, less this stack's.", "check_against_measurements": "This method missed its check: for six elements, differences between mean shifts were 0.32 V off, where 0.25 was allowed and predicting no change gives 0.44. That supports a large change's direction, and not its size. The other quantities are unchecked. No measured shift was compared for Ge. No measured shift was compared for Mo.", "limits": "There is no silicon channel, gate metal or fixed charge, and the layer was put at the interface by hand. The potentials have no explicit long-range electrostatics. PET-MAD's energies favour large dipoles more than r²SCAN's do, so it probably exaggerates differences between layers. The slab's free faces can set its gap. The melt's height is fixed by an assumed volume for each oxide, which the added thickness mostly repeats.", "note": "This is one small glass. Its step scatters from glass to glass by 0.6 to 1.2 V, depending on the layer, so only the mean of many is a prediction. A state's shares are as the DFT code divides it among the atoms, and another division would give other shares.", "zero_of_the_shifts": "The blank only adds HfO₂ to HfO₂, which should shift nothing, yet its vacuum step lies 0.26 ± 0.05 V from that of the stack with no layer, for an unknown cause. So the zero of these shifts is unsure by about that much, and those from the blank were mostly more negative than the measured ones.", "threshold_shift_of_all_cells_V": {"mean": -0.362, "standard_error": 0.067, "cells": 127, "mean_from_the_stack_with_no_layer": -0.097}, "r2SCAN": {"vacuum_step_hafnia_less_silica_eV": -1.397, "slab_gap_eV": 2.312, "highest_filled_state_shares": {"Si": 0.0, "O": 0.95, "Hf": 0.04, "Ge": 0.0, "Mo": 0.0}, "lowest_empty_state_shares": {"Si": 0.0, "O": 0.36, "Hf": 0.01, "Ge": 0.02, "Mo": 0.61}, "threshold_shift_V": -0.444, "largest_force_left_eV_per_angstrom": 0.12, "dopants": {"Ge": {"effective_coordination_number": 3.97, "oxygen_bond_angstrom": 1.741, "share_of_its_oxygens_on_Si": 0.47, "share_of_its_oxygens_on_Hf": 0.2}, "Mo": {"effective_coordination_number": 3.83, "oxygen_bond_angstrom": 1.776, "share_of_its_oxygens_on_Si": 0.06, "share_of_its_oxygens_on_Hf": 0.47}}, "Si_O_Si_bridges": 44, "oxygens_on_one_Si": 8, "O_O_bonds": 0}, "structure_from_the_learned_potentials": {"cell_angstrom": [10.5, 10.5, 30.0], "elements": "Si O O O O Si Si O O O Si O Si O O Si Si O Si Si O O O O O O O Si O O Si O O O O O O O Si O Si Si O O Si O Si O O O O Si O O O O Si O O O Si O O Si O O Si O O Si Si Si O O O O Hf O O Hf Hf O O O O O Hf O O O O O Hf O O O Hf O O O O O O Hf O O Hf Hf Hf O O O O O Hf O O Hf Hf Hf O O Hf O O Hf O O O O Hf Hf O O Hf O Hf O Hf Hf O Hf Hf O Ge O O O O O O O O O O Ge Mo O O Ge Mo O O O O Ge O Mo O O Mo O", "tags": "1111101001001000110101010100110100111100100110101001001000011110010110111121112112111211121211222122111121221212211111122222212121221122221222221111111111111111111111111111", "positions_angstrom": [[8.257, 1.836, 14.428], [6.82, 7.911, 12.07], [1.98, 8.382, 11.22], [9.467, 1.538, 13.381], [8.177, 3.411, 14.757], [1.683, 9.349, 5.886], [9.167, 6.934, 9.526], [3.358, 4.165, 8.482], [4.925, 0.256, 5.644], [8.348, 10.038, 12.137], [9.61, 0.079, 6.071], [5.833, 0.377, 8.111], [3.428, 1.943, 11.416], [0.012, 7.313, 8.763], [5.95, 8.423, 5.315], [5.747, 9.278, 8.381], [8.25, 2.166, 10.003], [1.517, 4.852, 10.027], [7.364, 8.308, 6.159], [6.138, 1.194, 12.197], [2.105, 6.207, 7.73], [0.216, 4.149, 12.269], [8.967, 1.576, 5.893], [6.06, 7.603, 15.504], [4.511, 8.769, 7.435], [5.526, 8.87, 9.914], [7.072, 8.589, 7.742], [4.584, 9.181, 5.841], [9.519, 1.376, 10.66], [2.826, 0.465, 11.733], [1.116, 0.447, 8.191], [4.825, 2.136, 12.192], [8.209, 4.13, 6.583], [3.106, 8.949, 5.163], [9.323, 7.732, 12.851], [2.368, 5.892, 12.208], [6.966, 1.608, 10.839], [5.557, 10.193, 12.144], [8.014, 2.541, 6.815], [8.266, 6.064, 8.483], [8.312, 8.452, 11.831], [0.682, 6.831, 7.358], [0.907, 7.991, 6.28], [0.42, 10.218, 12.146], [5.523, 8.711, 11.537], [1.533, 2.036, 8.176], [9.585, 0.581, 12.08], [8.243, 2.182, 8.387], [9.647, 6.092, 10.791], [2.145, 10.183, 7.198], [6.48, 2.259, 6.407], [1.679, 9.966, 11.179], [10.131, 0.107, 7.628], [10.202, 5.732, 6.702], [6.913, 1.42, 13.614], [7.892, 6.78, 5.989], [8.597, 5.654, 6.933], [3.987, 2.076, 7.216], [8.492, 9.428, 5.751], [8.594, 8.273, 10.236], [1.662, 4.533, 11.617], [3.504, 6.547, 9.948], [8.473, 3.728, 10.289], [5.31, 1.259, 6.848], [0.48, 10.253, 5.192], [3.605, 1.969, 9.811], [3.064, 2.584, 8.415], [1.302, 10.351, 9.664], [4.306, 7.81, 12.079], [2.675, 5.5, 9.049], [3.012, 7.152, 11.395], [7.532, 4.752, 14.153], [1.931, 0.248, 19.272], [8.216, 5.981, 14.963], [1.904, 9.327, 23.023], [0.451, 9.518, 17.362], [7.039, 9.459, 19.449], [5.765, 4.596, 16.915], [8.902, 9.327, 23.022], [3.682, 9.491, 19.488], [1.926, 6.867, 20.728], [3.654, 9.0, 24.836], [3.62, 8.026, 20.978], [1.922, 8.228, 19.148], [0.077, 0.182, 21.11], [1.899, 1.354, 22.821], [0.193, 4.304, 19.57], [0.056, 2.72, 20.774], [3.606, 5.461, 21.188], [5.403, 4.075, 23.022], [0.96, 4.14, 15.925], [8.904, 4.078, 23.025], [5.38, 6.909, 20.724], [7.229, 0.261, 21.128], [3.652, 1.308, 24.776], [0.152, 6.56, 24.786], [3.654, 10.439, 23.305], [0.168, 7.918, 20.931], [7.153, 6.558, 24.781], [1.904, 4.078, 23.02], [0.178, 5.436, 21.225], [7.078, 5.517, 20.998], [3.635, 0.246, 21.181], [5.466, 1.758, 20.644], [0.156, 3.749, 24.835], [5.378, 8.335, 19.222], [5.402, 7.854, 24.412], [0.152, 10.441, 23.306], [6.917, 4.528, 18.966], [7.152, 3.749, 24.837], [9.085, 8.191, 15.733], [0.152, 9.002, 24.835], [8.9, 1.355, 22.825], [10.366, 2.747, 17.818], [3.655, 4.261, 19.486], [5.134, 5.659, 19.167], [8.914, 8.482, 19.271], [8.845, 1.577, 20.783], [8.839, 6.876, 20.677], [8.902, 7.855, 24.412], [8.904, 6.606, 22.827], [3.654, 6.558, 24.784], [5.402, 2.603, 24.411], [5.4, 1.354, 22.825], [0.152, 1.308, 24.778], [1.938, 1.558, 20.725], [7.151, 9.0, 24.836], [7.111, 9.311, 17.372], [5.4, 6.602, 22.828], [8.807, 0.721, 18.846], [8.903, 2.603, 24.411], [1.902, 7.856, 24.415], [7.331, 6.475, 17.767], [7.368, 2.839, 20.525], [0.153, 5.193, 23.312], [5.404, 9.325, 23.019], [3.654, 5.192, 23.31], [7.154, 1.307, 24.782], [0.254, 9.39, 19.471], [7.153, 5.19, 23.31], [1.902, 6.606, 22.831], [1.903, 2.603, 24.407], [7.154, 10.441, 23.308], [3.653, 3.749, 24.835], [9.216, 4.627, 11.537], [7.14, 8.032, 20.959], [0.536, 6.326, 14.295], [5.331, 3.165, 19.178], [9.001, 5.293, 19.265], [8.59, 1.151, 15.884], [1.762, 6.848, 16.743], [3.61, 2.763, 20.918], [5.39, 0.343, 19.267], [3.43, 9.376, 17.335], [1.88, 9.042, 15.018], [8.802, 1.882, 17.469], [4.749, 4.234, 15.575], [7.754, 3.184, 17.747], [2.01, 1.468, 16.284], [9.495, 7.106, 14.441], [1.908, 8.735, 16.677], [7.901, 4.912, 12.607], [3.273, 5.269, 14.914], [2.525, 3.199, 11.893], [1.835, 5.439, 19.236], [1.677, 5.692, 15.438], [5.922, 4.767, 14.216], [7.375, 7.756, 16.555], [3.263, 3.881, 17.226], [4.668, 2.572, 15.347], [1.708, 2.896, 17.093], [1.95, 2.93, 19.044]]}, "structure_after_r2SCAN": {"cell_angstrom": [10.5, 10.5, 30.0], "elements": "Si O O O O Si Si O O O Si O Si O O Si Si O Si Si O O O O O O O Si O O Si O O O O O O O Si O Si Si O O Si O Si O O O O Si O O O O Si O O O Si O O Si O O Si O O Si Si Si O O O O Hf O O Hf Hf O O O O O Hf O O O O O Hf O O O Hf O O O O O O Hf O O Hf Hf Hf O O O O O Hf O O Hf Hf Hf O O Hf O O Hf O O O O Hf Hf O O Hf O Hf O Hf Hf O Hf Hf O Ge O O O O O O O O O O Ge Mo O O Ge Mo O O O O Ge O Mo O O Mo O", "tags": "1111101001001000110101010100110100111100100110101001001000011110010110111121112112111211121211222122111121221212211111122222212121221122221222221111111111111111111111111111", "positions_angstrom": [[8.179, 1.894, 14.446], [6.786, 7.942, 12.03], [1.956, 8.411, 11.232], [9.414, 1.543, 13.439], [8.135, 3.475, 14.753], [1.683, 9.349, 5.886], [9.151, 6.962, 9.518], [3.358, 4.165, 8.482], [4.925, 0.256, 5.644], [8.292, 10.094, 12.103], [9.61, 0.079, 6.071], [5.833, 0.377, 8.111], [3.388, 1.968, 11.412], [0.012, 7.313, 8.763], [5.95, 8.423, 5.315], [5.747, 9.278, 8.381], [8.227, 2.2, 10.007], [1.49, 4.878, 10.015], [7.364, 8.308, 6.159], [6.098, 1.23, 12.179], [2.105, 6.207, 7.73], [0.172, 4.214, 12.274], [8.967, 1.576, 5.893], [5.925, 7.759, 15.44], [4.511, 8.769, 7.435], [5.488, 8.89, 9.91], [7.072, 8.589, 7.742], [4.584, 9.181, 5.841], [9.5, 1.447, 10.704], [2.779, 0.499, 11.742], [1.116, 0.447, 8.191], [4.788, 2.176, 12.175], [8.209, 4.13, 6.583], [3.106, 8.949, 5.163], [9.239, 7.804, 12.851], [2.341, 5.914, 12.208], [6.931, 1.633, 10.82], [5.525, 10.225, 12.137], [8.014, 2.541, 6.815], [8.266, 6.064, 8.483], [8.267, 8.509, 11.791], [0.682, 6.831, 7.358], [0.907, 7.991, 6.28], [0.377, 10.251, 12.15], [5.483, 8.744, 11.531], [1.533, 2.036, 8.176], [9.545, 0.621, 12.108], [8.243, 2.182, 8.387], [9.59, 6.141, 10.81], [2.145, 10.183, 7.198], [6.48, 2.259, 6.407], [1.639, 9.992, 11.188], [10.131, 0.107, 7.628], [10.202, 5.732, 6.702], [6.855, 1.489, 13.598], [7.892, 6.78, 5.989], [8.597, 5.654, 6.933], [3.987, 2.076, 7.216], [8.492, 9.428, 5.751], [8.583, 8.32, 10.204], [1.62, 4.566, 11.609], [3.483, 6.558, 9.956], [8.427, 3.762, 10.306], [5.31, 1.259, 6.848], [0.48, 10.253, 5.192], [3.594, 1.969, 9.811], [3.064, 2.584, 8.415], [1.275, 10.358, 9.667], [4.273, 7.841, 12.08], [2.675, 5.5, 9.049], [2.983, 7.176, 11.395], [7.49, 4.827, 14.172], [1.494, 0.527, 19.369], [8.181, 6.042, 14.983], [1.465, 9.613, 23.086], [0.048, 9.778, 17.444], [6.601, 9.688, 19.489], [5.488, 4.811, 17.022], [8.463, 9.613, 23.085], [3.258, 9.763, 19.572], [1.506, 7.144, 20.782], [3.215, 9.286, 24.899], [3.201, 8.301, 21.051], [1.501, 8.509, 19.212], [-0.362, 0.456, 21.193], [1.461, 1.64, 22.885], [-0.211, 4.584, 19.611], [-0.38, 2.993, 20.794], [3.192, 5.746, 21.238], [4.964, 4.361, 23.085], [0.715, 4.495, 15.984], [8.465, 4.364, 23.088], [4.962, 7.156, 20.78], [6.809, 0.518, 21.176], [3.214, 1.594, 24.839], [-0.287, 6.846, 24.85], [3.216, 10.725, 23.368], [-0.258, 8.194, 20.995], [6.714, 6.844, 24.844], [1.465, 4.364, 23.084], [-0.244, 5.708, 21.272], [6.666, 5.776, 21.086], [3.222, 0.54, 21.243], [5.028, 1.994, 20.717], [-0.283, 4.035, 24.898], [4.946, 8.577, 19.272], [4.964, 8.14, 24.475], [-0.287, 10.727, 23.37], [6.536, 4.698, 19.048], [6.713, 4.035, 24.9], [8.845, 8.37, 15.726], [-0.287, 9.288, 24.898], [8.462, 1.641, 22.888], [10.028, 3.019, 17.803], [3.263, 4.52, 19.549], [4.779, 5.88, 19.238], [8.49, 8.707, 19.322], [8.423, 1.832, 20.848], [8.419, 7.131, 20.739], [8.463, 8.141, 24.476], [8.465, 6.892, 22.891], [3.216, 6.844, 24.847], [4.964, 2.889, 24.474], [4.962, 1.64, 22.889], [-0.286, 1.594, 24.841], [1.506, 1.852, 20.791], [6.712, 9.286, 24.899], [6.744, 9.553, 17.404], [4.962, 6.888, 22.891], [8.519, 0.946, 18.921], [8.464, 2.889, 24.474], [1.463, 8.142, 24.479], [7.028, 6.736, 17.771], [6.952, 3.101, 20.593], [-0.286, 5.479, 23.376], [4.965, 9.611, 23.083], [3.215, 5.478, 23.374], [6.715, 1.593, 24.846], [-0.191, 9.669, 19.538], [6.715, 5.476, 23.373], [1.463, 6.892, 22.894], [1.464, 2.889, 24.471], [6.715, 10.727, 23.372], [3.214, 4.035, 24.899], [9.157, 4.676, 11.552], [6.716, 8.288, 21.011], [0.471, 6.652, 14.337], [4.92, 3.384, 19.249], [8.57, 5.516, 19.345], [8.397, 1.265, 15.946], [1.599, 7.15, 16.831], [3.19, 3.044, 20.997], [4.972, 0.586, 19.34], [3.036, 9.753, 17.441], [1.537, 9.365, 15.133], [8.513, 2.073, 17.507], [4.589, 4.46, 15.602], [7.394, 3.312, 17.842], [1.688, 1.785, 16.307], [9.348, 7.265, 14.474], [1.547, 9.048, 16.786], [7.835, 4.962, 12.614], [3.13, 5.534, 15.018], [2.477, 3.224, 11.87], [1.426, 5.713, 19.292], [1.535, 5.995, 15.529], [5.876, 4.849, 14.305], [7.139, 8.018, 16.584], [2.967, 4.11, 17.312], [4.386, 2.801, 15.444], [1.392, 3.199, 17.14], [1.556, 3.208, 19.112]]}, "run_times": ["melt and quench of 2 cells with the learned potential PET-MAD, 64 runs (172 atoms): 2,213 to 8,244 s each on 4 vCPUs (AMD EPYC, Intel Xeon).", "r²SCAN relaxation, 128 runs (172 atoms): 115 to 1,035 s each on 16 vCPUs (AMD EPYC, Intel Xeon).", "HSE06 single point, 4 runs (172 atoms): 483 to 725 s each on 16 vCPUs (AMD EPYC, Intel Xeon)."]}